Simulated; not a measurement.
{"material": "P6₃/mmc Dy(10-11) on R-3c Ni₃C(01-12)", "family": "joints between two conductors", "design": {"substrate": "Ni3C", "film": "Dy", "fit": 1}, "method": "One abrupt interface between two stoichiometric slabs in vacuum, at 0 K, with the film strained to the substrate. Indices are on the axes of each space group's standard setting. Each crystal was relaxed beforehand in r²SCAN+rVV10 in VASP. The learned potential PET-MAD ranked its faces and endings, and with D3 chose the arrangement, and but for magnetic metals and some other magnets set the film's thinning and inner displacements and each slab's far face, which DFT holds as they are. r²SCAN+rVV10 in our DFT code (PAW, 480 eV, dipole correction) relaxed up to 6 Å on each side of the interface, and the same atoms of each slab alone, for up to three pairs of endings. The values are those of the pair with the highest work of separation less the cost of its two cuts, which is the potential's less what the bare slabs gain in DFT.", "check_against_measurements": {"summary": "The works were compared with published values for 30 pairs. The 6 pairs of solid elements, whose values rest on estimated surface energies, were 0.27 J/m² off (root mean square), but the 24 of a metal on a carbide, nitride or boride, mostly measured as liquid drops and then raised by 28% (the median by which the solid metals' calculated surface energies exceed their liquids' measured surface tensions), were 1.3 J/m² too high on average, and their differences hardly beat predicting none (1.15 against 1.26 J/m²). The work functions of 41 faces, nearly all of elements, were 0.31 eV off, and 0.11 eV too low on average. Works between other compounds, and the distance, are unchecked. About a fifth of the library was added after this comparison: most of its magnets, ordered alloys and semimetals, every crystal of over 24 atoms, and those with Pr, Nd or a noble gas.", "properties": {"work of separation": {"bar": "missed, with an error in a change of 1.18 J/m², against a bar of 0.45 and 1.44 for predicting no change", "least_change_taken_as_resolved": "1.45 J/m²"}, "contact potential": {"bar": "missed, with an error in a change of 0.41 eV, against a bar of 0.30 and 0.82 for predicting no change", "least_change_taken_as_resolved": "0.45 eV"}}}, "known_limit": "Where our DFT code holds a lanthanide's 4f shell in the core, it uses pslibrary's PAW files with an added f projector. That projector was set by agreement with VASP, so a repeat in VASP isn't wholly independent.", "warnings": ["The 4f electrons of Dy are held in the core, as for a trivalent atom, by pslibrary's PAW files with an added f projector that was set by agreement with VASP.", "Nothing tests how far the two crystals would react in time, or whether this interface could be grown. Other faces, endings or oxygen contents can give very different values."], "caution": "Some of these results are doubtful; see the notes after them.", "substrate": {"formula": "Ni3C", "space_group": "R-3c", "lattice_lengths_A": [4.548, 4.548, 12.779], "face": "(01-12)", "cells_in_the_ending": 1, "outer_planes_before_relaxing": "Ni₂, Ni₂ at 1.1 Å, C₂ at 1.7 Å, Ni₂ at 2.3 Å", "on_the_relaxed_bare_face": "each element's outermost atom lies at a depth of 0.0 Å for Ni and 1.5 Å for C", "bare_work_function_eV": 4.6}, "film": {"formula": "Dy", "space_group": "P6_3/mmc", "lattice_lengths_A": [3.62, 3.62, 5.563], "face": "(10-11)", "cells_in_the_ending": 1, "outer_planes_before_relaxing": "Dy, Dy at 0.5 Å, Dy at 2.7 Å", "note": "The lattice lengths are the unstrained crystal's, and the bare levels the strained film's.", "bare_work_function_eV": 3.27}, "fit": "3 cells of Dy(10-11) on 3 of Ni₃C(01-12), with [11-2-3] along [20-2-1], in 68.3 Å² and 126 atoms; the film is strained by +3.2% and −4.6% in the plane and +0.5% along its normal", "values": {"work_of_separation_J_per_m2": 4.39, "shortest_distance_across_A": 2.49, "contact_potential_eV": -1.33}, "standard_errors": {}, "definitions": {"work_of_separation_J_per_m2": "The energy to part the interface into two relaxed slabs, with the film still strained.", "shortest_distance_across_A": "The shortest distance between an atom of the substrate and one of the film.", "contact_potential_eV": "The film's work function less the substrate's, on the bare faces that join."}, "search": ["the learned potential PET-MAD, with D3's dispersion, relaxed 32 placings of 2 pairs of endings, and has a work of separation of 4.47 J/m² for this one", "Ni₃C ends, before relaxing and in one cell of its face, in Ni₂, Ni₂ at 1.1 Å, C₂ at 1.7 Å, Ni₂ at 2.3 Å", "Dy ends, before relaxing and in one cell of its face, in Dy, Dy at 0.5 Å, Dy at 2.7 Å", "the potential has no spin, and was given Y in place of Dy"], "other_endings": ["in the same DFT with Ni₃C ending in Ni₂, C₂ at 0.6 Å, Ni₂ at 1.2 Å, Ni₂ at 2.3 Å, which ranks 0.62 J/m² behind: contact potential −1.64 eV and work of separation 3.76 J/m², with a bare work function of 4.90 eV for Ni₃C and Dy–C nearest across (its joined cell's furthest atom, of C, moved 0.90 Å)"], "bonding": "shortest distance across 2.49 Å (Dy–Ni, the film's atom first); contacts within 1.17 times their covalent radii and 0.7 Å of both atoms' shortest: Dy–Ni 46.9 per nm² at 2.49–3.26 Å, Dy–C 1.5 per nm² at 2.56 Å", "structure": {"cell_A": [[4.548, 5.004, 0.0], [-9.096, 5.004, 0.0], [0.0, 0.0, 38.4]], "symbols": "Ni Ni C C Ni Ni Ni Ni Ni Ni C C Ni Ni Ni Ni Ni Ni C C Ni Ni Ni Ni Ni Ni C C Ni Ni Ni Ni Ni Ni C C Ni Ni Ni Ni Ni Ni C C Ni Ni Ni Ni Ni Ni C C Ni Ni Ni Ni Ni Ni C C Ni Ni Ni Ni Ni Ni C C Ni Ni Ni Ni Ni Ni C C Ni Ni Ni Ni Ni Ni C C Ni Ni Ni Ni Ni Ni C C Ni Ni Ni Ni Dy Dy Dy Dy Dy Dy Dy Dy Dy Dy Dy Dy Dy Dy Dy Dy Dy Dy Dy Dy Dy Dy Dy Dy Dy Dy Dy Dy Dy Dy", "substrate_atoms": 96, "positions_from_the_learned_potential_A": [[-0.72, 5.15, 6.68], [-1.55, 7.65, 6.68], [-6.85, 4.29, 6.99], [-4.51, 6.79, 6.98], [-3.8, 8.39, 7.56], [-3.02, 5.88, 7.56], [-0.76, 6.56, 8.73], [-6.06, 4.06, 8.73], [-3.01, 7.22, 9.8], [-8.36, 4.71, 9.8], [-4.54, 6.33, 10.39], [-6.83, 3.82, 10.39], [-1.53, 5.43, 10.98], [-5.29, 2.93, 10.98], [-3.07, 8.59, 12.06], [-3.76, 6.09, 12.06], [-5.29, 4.26, 13.15], [-1.53, 6.76, 13.15], [-2.27, 8.37, 13.74], [-4.55, 5.87, 13.72], [-3.81, 7.47, 14.31], [-7.57, 4.97, 14.31], [-0.76, 5.65, 15.41], [-1.54, 8.16, 15.44], [-3.05, 6.31, 16.5], [-3.8, 8.8, 16.48], [-4.63, 5.38, 17.03], [-2.32, 7.92, 17.17], [-6.07, 4.47, 17.86], [-0.71, 7.08, 17.58], [-2.94, 7.47, 18.87], [-3.71, 5.0, 18.57], [-5.27, 5.15, 6.68], [-6.1, 7.65, 6.68], [2.24, 4.29, 6.99], [0.04, 1.79, 6.98], [0.75, 3.38, 7.56], [-7.57, 5.88, 7.56], [-5.3, 6.56, 8.73], [3.03, 4.06, 8.73], [1.54, 2.21, 9.8], [0.74, 4.71, 9.8], [0.01, 1.32, 10.39], [2.27, 3.82, 10.39], [-6.08, 5.43, 10.98], [-5.29, 7.93, 10.98], [1.48, 3.59, 12.06], [0.79, 1.09, 12.06], [3.81, 4.26, 13.15], [-6.08, 6.76, 13.15], [2.28, 3.37, 13.73], [0.0, 0.87, 13.72], [0.76, 2.46, 14.33], [1.53, 4.97, 14.31], [-5.38, 5.65, 15.38], [-6.03, 8.14, 15.41], [-7.54, 6.33, 16.55], [0.78, 3.82, 16.57], [0.01, 0.4, 17.02], [2.31, 2.92, 17.11], [3.01, 4.54, 17.66], [-5.28, 7.01, 17.7], [-8.33, 5.11, 18.65], [-5.23, 8.5, 19.75], [3.83, 5.15, 6.68], [-1.55, 2.64, 6.68], [-2.31, 4.29, 6.99], [0.04, 6.79, 6.98], [-3.8, 3.38, 7.56], [1.52, 5.88, 7.56], [-0.76, 1.56, 8.73], [-1.51, 4.06, 8.73], [-3.01, 2.21, 9.8], [-3.81, 4.71, 9.8], [0.01, 6.33, 10.39], [-2.28, 3.82, 10.39], [3.02, 5.43, 10.98], [-0.75, 2.93, 10.98], [-3.07, 3.59, 12.06], [0.79, 6.09, 12.06], [-0.74, 4.26, 13.15], [-1.53, 1.76, 13.15], [-2.28, 3.37, 13.72], [-0.0, 5.87, 13.73], [-3.82, 2.48, 14.29], [-3.01, 4.99, 14.3], [-0.8, 0.62, 15.37], [-1.43, 3.15, 15.35], [1.55, 6.31, 16.47], [-3.81, 3.8, 16.4], [0.05, 5.45, 17.12], [-2.24, 2.94, 16.97], [-1.47, 4.5, 17.61], [-0.75, 1.97, 17.62], [-2.89, 2.7, 18.66], [0.58, 5.46, 18.91], [-1.94, 8.07, 31.72], [-3.5, 4.93, 31.34], [-1.11, 5.86, 29.11], [-2.71, 2.74, 28.67], [-3.34, 5.31, 26.27], [-0.41, 7.17, 25.84], [-2.55, 3.12, 23.47], [-2.59, 6.61, 23.21], [-4.92, 2.71, 20.31], [-1.72, 4.62, 20.32], [1.09, 6.4, 31.72], [-0.47, 3.26, 31.34], [1.92, 4.2, 29.11], [0.32, 1.07, 28.67], [-0.31, 3.65, 26.27], [2.62, 5.51, 25.84], [0.44, 1.5, 23.44], [0.44, 5.03, 22.93], [-1.63, 0.93, 20.3], [1.27, 2.81, 19.42], [4.12, 4.74, 31.72], [-6.54, 6.6, 31.34], [-4.14, 7.53, 29.11], [-5.74, 4.4, 28.67], [-6.38, 6.98, 26.27], [-3.45, 8.84, 25.84], [-5.53, 4.75, 23.62], [-5.75, 8.3, 22.98], [-3.2, 9.2, 21.07], [-5.0, 6.1, 20.48]], "relaxed_positions_A": [[-0.72, 5.15, 6.68], [-1.55, 7.65, 6.68], [-6.85, 4.29, 6.99], [-4.51, 6.79, 6.98], [-3.8, 8.39, 7.56], [-3.02, 5.88, 7.56], [-0.76, 6.56, 8.73], [-6.06, 4.06, 8.73], [-3.01, 7.22, 9.8], [-8.36, 4.71, 9.8], [-4.54, 6.33, 10.39], [-6.83, 3.82, 10.39], [-1.53, 5.43, 10.98], [-5.29, 2.93, 10.98], [-3.07, 8.59, 12.06], [-3.76, 6.09, 12.06], [-5.29, 4.26, 13.15], [-1.53, 6.76, 13.15], [-2.26, 8.37, 13.75], [-4.55, 5.87, 13.73], [-3.8, 7.47, 14.32], [-7.57, 4.97, 14.31], [-0.76, 5.66, 15.42], [-1.53, 8.16, 15.46], [-3.03, 6.32, 16.51], [-3.79, 8.81, 16.5], [-4.61, 5.4, 17.02], [-2.32, 7.92, 17.19], [-6.06, 4.48, 17.84], [-0.73, 7.06, 17.63], [-2.97, 7.49, 18.9], [-3.72, 5.0, 18.58], [-5.27, 5.15, 6.68], [-6.1, 7.65, 6.68], [2.24, 4.29, 6.99], [0.04, 1.79, 6.98], [0.75, 3.38, 7.56], [-7.57, 5.88, 7.56], [-5.3, 6.56, 8.73], [3.03, 4.06, 8.73], [1.54, 2.21, 9.8], [0.74, 4.71, 9.8], [0.01, 1.32, 10.39], [2.27, 3.82, 10.39], [-6.08, 5.43, 10.98], [-5.29, 7.93, 10.98], [1.48, 3.59, 12.06], [0.79, 1.09, 12.06], [3.81, 4.26, 13.15], [-6.08, 6.76, 13.15], [2.28, 3.37, 13.73], [0.01, 0.88, 13.72], [0.76, 2.47, 14.33], [1.53, 4.98, 14.31], [-5.38, 5.66, 15.39], [-6.03, 8.15, 15.41], [-7.55, 6.35, 16.54], [0.78, 3.83, 16.59], [0.02, 0.42, 17.04], [2.31, 2.93, 17.1], [3.04, 4.52, 17.68], [-5.29, 7.01, 17.69], [-8.31, 5.14, 18.7], [-5.24, 8.48, 19.77], [3.83, 5.15, 6.68], [-1.55, 2.64, 6.68], [-2.31, 4.29, 6.99], [0.04, 6.79, 6.98], [-3.8, 3.38, 7.56], [1.52, 5.88, 7.56], [-0.76, 1.56, 8.73], [-1.51, 4.06, 8.73], [-3.01, 2.21, 9.8], [-3.81, 4.71, 9.8], [0.01, 6.33, 10.39], [-2.28, 3.82, 10.39], [3.02, 5.43, 10.98], [-0.75, 2.93, 10.98], [-3.07, 3.59, 12.06], [0.79, 6.09, 12.06], [-0.74, 4.26, 13.15], [-1.53, 1.76, 13.15], [-2.28, 3.37, 13.72], [-0.0, 5.87, 13.73], [-3.82, 2.48, 14.29], [-3.01, 4.99, 14.3], [-0.78, 0.62, 15.39], [-1.42, 3.16, 15.35], [1.55, 6.31, 16.47], [-3.8, 3.8, 16.42], [0.06, 5.46, 17.12], [-2.23, 2.93, 16.96], [-1.47, 4.51, 17.6], [-0.74, 1.99, 17.64], [-2.9, 2.73, 18.66], [0.58, 5.45, 18.94], [-1.95, 8.11, 31.55], [-3.51, 4.97, 31.18], [-1.12, 5.9, 28.94], [-2.72, 2.77, 28.5], [-3.35, 5.35, 26.1], [-0.42, 7.21, 25.68], [-2.56, 3.12, 23.37], [-2.63, 6.61, 23.12], [-4.91, 2.73, 20.33], [-1.73, 4.67, 20.28], [1.08, 6.44, 31.55], [-0.48, 3.3, 31.18], [1.92, 4.23, 28.94], [0.31, 1.11, 28.5], [-0.32, 3.68, 26.1], [2.61, 5.54, 25.68], [0.39, 1.5, 23.37], [0.42, 5.03, 22.82], [-1.64, 0.93, 20.28], [1.27, 2.81, 19.43], [4.12, 4.77, 31.55], [-6.54, 6.63, 31.18], [-4.15, 7.57, 28.94], [-5.75, 4.44, 28.5], [-6.38, 7.02, 26.1], [-3.45, 8.88, 25.68], [-5.55, 4.76, 23.54], [-5.82, 8.28, 22.93], [-3.27, 9.19, 21.11], [-5.08, 6.07, 20.46]], "largest_force_eV_per_A": 0.024}, "notes_on_the_results": {"warnings": ["The joined cell has rearranged, moving an atom of Ni in Ni₃C by 2.7 Å, and another search could end elsewhere.", "The crystals have begun to react or mix, and the values include that. These atoms have lost at least half of their shortest bonds to their own crystal, and are bonded to the other: 1 Ni of Ni₃C (from C to Dy)."]}, "run_times": ["structure search with the learned potential PET-MAD and D3 (126 atoms): 242 s on 16 vCPUs (Intel Xeon).", "r²SCAN+rVV10 relaxation of a slab in our DFT code, 5 runs (30 to 126 atoms): 101 to 1,115 s each on 16 vCPUs (Intel Xeon).", "r²SCAN+rVV10 single point of a slab in our DFT code, 5 runs (30 to 126 atoms): 142 to 1,022 s each on 16 vCPUs (Intel Xeon)."]}